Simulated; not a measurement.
{"formula": "Zr2Cu2In", "space_group": "P4_2/mnm", "property": "vacancy", "of": {"defect": "Cu vacancy", "charge": 0}, "method": {"name": "r²SCAN supercell, relaxed in a fixed cell", "program": "dft", "known_error": "In 25 pure metals the vacancy's energy was 0.3 eV from the measured one on average and up to 1.1 eV off; no alloy or metallic compound was checked, and of magnetic compounds only two oxides, whose O vacancies were 0.3 and 0.9 eV too high."}, "notes": ["It is in a ferromagnetic supercell of 60 atoms that repeats every 9.9 Å.", "In the compound the chemical potential of Cu is at most its element's, and wherever it is lower, the vacancy costs less by as much."], "caution": "The crystal's structure or ground state is in some doubt; see the notes after the results.", "values": {"formation_energy_with_its_atom_put_in_its_element_eV": 1.28, "the_same_with_no_atom_moved_eV": 1.46, "element_as": "fcc Cu (space group Fm-3m)", "change_of_net_moment_muB": 0.4}, "structure": {"cell": {"a": 7.221, "c": 6.842}, "sites": [["Zr", "4f", 0.1512, 0.1512, 0], ["Zr", "4g", 0.3079, 0.6921, 0], ["Cu", "8j", 0.3772, 0.3772, 0.2019], ["In", "4d", 0, 0.5, 0.25]], "relaxed_in": "r²SCAN", "starting_structure": "a calculated one from the Open Quantum Materials Database"}, "ground_state": {"method": "r²SCAN", "program": "dft", "energy_above_hull_meV_per_atom": 0, "magnetic_order": "ferromagnetic", "kind_of_order_is_decided_in_this_method": false}, "notes_on_the_results": {"notes": ["Relaxing moves the nearest atoms: 2 Cu by up to 0.16 Å outwards; 6 Zr by 0.02 to 0.16 Å inwards; 2 In by 0.03 Å outwards.", "A learned potential (PET-OMat) gave DFT its first guess, and found no other low minimum by pushing the atoms around this vacancy.", "The remaining notes are on the crystal's structure and ground state.", "The magnetic order is undecided, since the lowest states are too close to rank with confidence. DFT often gives a metal weak moments that the real one lacks, so this one's may not be real."]}, "run_times": {"this_property": ["The learned potential PET-OMat, relaxations of a supercell with a vacancy (59 atoms, 1 defect position): 20 s on 16 vCPUs (AMD EPYC).", "r²SCAN relaxation in a fixed cell, 2 runs (18 k-points, spin-polarised, 4 steps): 2.3 min (59 atoms) and 2.4 min (60 atoms) on 16 vCPUs (AMD EPYC).", "r²SCAN single point, 3 runs (spin-polarised): from 1.7 min (20 atoms, 432 k-points) to 8.3 min (59 atoms, 144 k-points) on 16 vCPUs (AMD EPYC), summing to 12 min.", "r²SCAN single point (20 atoms, 54 k-points, spin-polarised): 36 s on 4 vCPUs (AMD EPYC).", "Together these used 4.5 vCPU-hours.", "Its runs, timed or not, include those on the perfect crystal, but not any shared ones behind its element's energy."]}}